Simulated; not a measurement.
{"formula": "K2Sn(NH2)6", "space_group": "R-3", "property": "effective masses", "method": {"name": "r²SCAN without spin–orbit coupling or phonons, as the bare bands' conductivity masses, averaged over each edge's carriers at 300 K", "program": "The DFT code and BoltzTraP2 26.3.1", "known_error": "We have no test on bands as narrow as its holes', whose masses depend strongly on the functional, and whose real carriers often hop as small polarons, while in our tests the electrons' masses of 12 semiconductors were 8% off HSE06's."}, "notes": ["A carrier's mass is the harmonic mean over directions.", "The distance to the next band is the least at one k-point, among the states within 0.1 eV of the edge.", "The remaining notes are on the crystal's structure and ground state.", "The gap in r²SCAN is typically 20 to 30% too narrow, by our tests."], "values": {"electron_mass_mₑ": 0.46, "electron_masses_by_direction_mₑ": {"in the ab plane": 0.47, "along c": 0.45}, "electron_density_of_states_mass_mₑ": 0.45, "effective_density_of_conduction_states_at_300_K_per_cm3": 7.7e+18, "conduction_bottom_at": "Γ", "distance_to_the_next_conduction_band_eV": 2.59, "hole_mass_mₑ": 7.7, "hole_masses_by_direction_mₑ": {"in the ab plane": 8.8, "along c": 6.2}, "hole_density_of_states_mass_mₑ": 12, "effective_density_of_valence_states_at_300_K_per_cm3": 1.1e+21, "valence_top_at": "Γ", "distance_to_the_next_valence_band_eV": 0.0}, "structure": {"cell": {"a": 6.317, "c": 20.026}, "sites": [["K", "6c", 0, 0, 0.178], ["Sn", "3a", 0, 0, 0], ["N", "18f", 0.003, 0.2795, 0.0657], ["H", "18f", 0.0421, 0.7636, 0.2957], ["H", "18f", 0.0692, 0.5534, 0.2584]], "relaxed_in": "r²SCAN", "starting_structure": "a calculated one from the Materials Project"}, "ground_state": {"method": "r²SCAN", "program": "dft", "energy_above_hull_meV_per_atom": 0, "magnetic_order": "none"}, "notes_on_the_results": {"notes": ["Two bands meet at the valence top."]}, "run_times": {"this_property": ["r²SCAN single point with band energies, 5 runs (21 atoms, 50 k-points): from 6 s (bands at 43 k-points) to 13 s (bands at 320 k-points) on 16 vCPUs (AMD EPYC), summing to 46 s.", "r²SCAN single point with band energies (21 atoms, 50 k-points, bands at 3 k-points): 6 s on 4 vCPUs (AMD EPYC).", "BoltzTraP2, band interpolation and Boltzmann transport (21 atoms, 4 bands, 354 irreducible k-points): 15 s on 4 vCPUs (AMD EPYC).", "Together these used 14 vCPU-minutes."]}}